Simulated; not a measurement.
{"formula": "C18H18N6O12", "space_group": "P-1", "property": "orbital make-up of the electronic states", "method": {"name": "r²SCAN+rVV10, with Löwdin's projections of the states", "program": "our DFT code", "known_error": "In our tests on 61 crystals, our DFT code and VASP agreed within 0.05 eV on a centre and 1 point on a share nine times in ten, but another choice of orbitals often changes a share by 10 to 60% of itself, and typically moves a centre by 0.1 eV, or by 0.3 for an early metal's d and 0.7 for a metal's p."}, "notes": ["Our DFT code projects the states on free atoms' orbitals, made orthogonal by Löwdin's method, and our own script averages over energy, so counts and shares are approximate.", "A shell's centre is the mean energy of the middle 80% of its filled states, over all its element's atoms, and its marks are the means around their 10% and 90% points. Its count includes its share of the bonds, so a formally empty shell has one too.", "What a shell has below the lowest energy that is counted, as in the 2s bands of N, O and F, is left out, so its count can be short.", "Energies are from the valence-band top, and states are counted down to −12 eV. A shell may have gaps between its marks, so its centre is a mean and needn't be a level. Weight in a distant band can pull a mark far out, and the centre too.", "The shares of the highest filled and the lowest empty state are means over any states that are degenerate with them. Those within 0.3 eV can differ, since a flatter band nearby can outweigh that state.", "The rest of the states lies in shells that aren't named, such as most elements' outer s, or in no orbital, as between the atoms.", "The remaining notes are on the crystal's structure and ground state.", "In a crystal of molecules, the gap in r²SCAN+rVV10 was typically 35 to 45% narrower than by G₀W₀ in our tests."], "structure": {"cell": {"a": 6.637, "b": 8.899, "c": 10.521, "alpha": 65.96, "beta": 85.87, "gamma": 68.21}, "sites": [["C", "2i", 0.0022, 0.2219, 0.0436], ["C", "2i", 0.0543, 0.4086, 0.8145], ["C", "2i", 0.0569, 0.1365, 0.2], ["C", "2i", 0.0988, 0.6177, 0.2477], ["C", "2i", 0.1071, 0.3306, 0.958], ["C", "2i", 0.1536, 0.807, 0.0152], ["C", "2i", 0.2005, 0.7262, 0.1591], ["C", "2i", 0.381, 0.1329, 0.5514], ["C", "2i", 0.4404, 0.8471, 0.5443], ["H", "2i", 0.1371, 0.5588, 0.3596], ["H", "2i", 0.1562, 0.0116, 0.5911], ["H", "2i", 0.2281, 0.3532, 1.0035], ["H", "2i", 0.2111, 0.0924, 0.4172], ["H", "2i", 0.2363, 0.8913, 0.9492], ["H", "2i", 0.2558, 0.2622, 0.5332], ["H", "2i", 0.3574, 0.7751, 0.5212], ["H", "2i", 0.4449, 0.0661, 0.6611], ["H", "2i", 0.5049, 0.7773, 0.654], ["O", "2i", 0.0147, 0.9825, 0.73], ["O", "2i", 0.1121, 0.5965, 0.5993], ["O", "2i", 0.1709, 0.1913, 0.2471], ["O", "2i", 0.2933, 0.5507, 0.7832], ["O", "2i", 0.4184, 0.6692, 0.3469], ["O", "2i", 0.4392, 0.8647, 0.1446], ["N", "2i", 0.1614, 0.5266, 0.7258], ["N", "2i", 0.2777, 0.0257, 0.5233], ["N", "2i", 0.364, 0.7558, 0.2216]], "relaxed_in": "r²SCAN+rVV10", "starting_structure": "a measured one from the Crystallography Open Database"}, "values": {"filled_shells": {"C 2p": {"electrons_per_atom": 2.6, "centre_eV": -4.76, "lower_mark_eV": -8.8, "upper_mark_eV": -1.2}, "H 1s": {"electrons_per_atom": 0.6, "centre_eV": -5.48, "lower_mark_eV": -9.4, "upper_mark_eV": -3.0}, "O 2p": {"electrons_per_atom": 4.5, "centre_eV": -2.94, "lower_mark_eV": -7.9, "upper_mark_eV": -0.4}, "N 2p": {"electrons_per_atom": 2.4, "centre_eV": -7.14, "lower_mark_eV": -9.2, "upper_mark_eV": -3.5}}, "shares_within_0.3_eV_of_the_valence_band_top_percent": {"O 2p": 85, "C 2p": 8, "N 2p": 3, "H 1s": 1, "the rest": 3}, "shares_within_0.3_eV_of_the_conduction_band_bottom_percent": {"O 2p": 41, "C 2p": 31, "N 2p": 25, "the rest": 2}, "shares_of_the_highest_filled_state_percent": {"O 2p": 86, "C 2p": 9, "N 2p": 3, "H 1s": 1, "the rest": 2}, "shares_of_the_lowest_empty_state_percent": {"O 2p": 39, "C 2p": 36, "N 2p": 22, "the rest": 3}}, "ground_state": {"method": "r²SCAN+rVV10", "program": "our DFT code", "energy_above_hull_meV_per_atom": 423, "magnetic_order": "none"}, "notes_on_the_results": {"notes": ["The remaining notes are on the crystal's structure and ground state.", "Another structure of this formula, a measured one (COD 2206398) in space group Pc, made of separate C₆H₆O₄N₂ molecules, lies 275 meV per atom below the crystal."]}, "run_times": {"this_property": ["Our DFT code, r²SCAN+rVV10 single point with density of states (54 atoms, 48 k-points, 432-point k-mesh for the density of states): 4.0 min on 16 vCPUs (Intel Xeon)."]}}